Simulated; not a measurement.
{"formula": "Cs2TlAlAs2", "space_group": "Ibam", "property": "electric field gradients and quadrupole couplings", "method": {"name": "r²SCAN+rVV10", "program": "dft", "known_error": "In our tests on 74 crystals, 83 quadrupole couplings of various elements lay typically 10% from the measured ones, and within 25% four times in five, though small ones can be far off."}, "notes": ["The gradients are for atoms at rest. Vzz is the tensor's principal value of largest size. A coupling is the size of eQVzz/h, for the isotope's tabulated quadrupole moment Q (Stone, IAEA, INDC(NDS)-0833, 2021).", "Spin–orbit coupling is left out, which can move the gradients at and beside Tl. In our tests it moved some heavy elements' by next to nothing, and Bi's in Bi₂Se₃ by over half.", "We haven't compared a gradient at Tl with measurement, so the known error doesn't cover it.", "The remaining notes are on the crystal's structure and ground state.", "Without spin–orbit coupling, a narrow gap in r²SCAN+rVV10 of a compound of Sb, Te, Hg or Tl can be too wide as well as too narrow."], "caution": "Some of these results are doubtful; see the notes after them.", "structure": {"cell": {"a": 7.452, "b": 16.017, "c": 6.624}, "sites": [["Cs", "8j", 0.2282, 0.1747, 0], ["Tl", "4a", 0, 0, 0.25], ["Al", "4b", 0.5, 0, 0.25], ["As", "8j", 0.1755, 0.4118, 0]], "relaxed_in": "r²SCAN+rVV10", "starting_structure": "a calculated one from the Alexandria database"}, "values": {"sites": {"Cs": {"Vzz_1e21_V_per_m2": -5.33, "asymmetry": 0.73, "isotope": "133Cs", "quadrupole_coupling_size_MHz": 0.442, "highest_NQR_line_MHz": 0.089}, "Tl": {"Vzz_1e21_V_per_m2": 13.6, "asymmetry": 0.01}, "Al": {"Vzz_1e21_V_per_m2": 0.39, "asymmetry": 0.22, "isotope": "27Al", "quadrupole_coupling_size_MHz": 1.37, "highest_NQR_line_MHz": 0.406}, "As": {"Vzz_1e21_V_per_m2": 3.26, "asymmetry": 0.93, "Vzz_axis": "along c", "isotope": "75As", "quadrupole_coupling_size_MHz": 24.5, "highest_NQR_line_MHz": 13.9}}}, "ground_state": {"method": "r²SCAN+rVV10", "program": "dft", "energy_above_hull_meV_per_atom": 70, "magnetic_order": "none"}, "notes_on_the_results": {"notes": ["By Löwdin's projections, As's p orbital along the axis of Vzz holds 1.22 electrons, and the two across it 1.31 each on average. These counts move charge from anions to cations, so they compare only between sites with like neighbours, and to about 0.03 electron. In our tests an imbalance of under 0.2 electron followed the gradient poorly.", "Where the asymmetry is near 1, Vzz's sign and axis say little."]}, "run_times": {"this_property": ["r²SCAN+rVV10 single point with electric field gradients (12 atoms, 120 k-points): 37 s on 4 vCPUs (Intel Xeon).", "r²SCAN+rVV10 single point (12 atoms, 120 k-points): 44 s on 4 vCPUs (Intel Xeon).", "Together these used 5.4 vCPU-minutes."]}}